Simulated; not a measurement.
{"formula": "LaOS", "space_group": "Cmce", "property": "elastic stiffness", "method": {"name": "r²SCAN, from the stresses under strains of about 1% with the atoms relaxed, at 0 K", "program": "dft", "known_error": "In our tests of r²SCAN on semiconductors and insulators without moments, the bulk modulus was typically 6% from the measured one (167 crystals), and the shear modulus 4%, mostly too high (57)."}, "notes": ["The constants are the independent ones, in Voigt's notation, with x along a and y in the plane of a and b.", "The first three moduli are a polycrystal's, as Hill's means of Reuss's and Voigt's bounds, and they give the sound speeds and the Debye temperature. The hydrostatic bulk modulus is a single crystal's, in the limit of zero pressure. The minimum conductivity is Cahill's estimate of what vibrations alone would carry in the same solid fully disordered, at high temperature, and isn't the crystal's.", "An elastically stable crystal can still have unstable vibrations.", "The remaining notes are on the crystal's structure and ground state.", "The gap in r²SCAN is typically 20 to 30% too narrow, by our tests."], "values": {"bulk_modulus_GPa": 93.1, "shear_modulus_GPa": 42.6, "young_modulus_GPa": 111, "poisson_ratio": 0.3, "elastically_stable": true, "elastic_constants_GPa": {"C11": 141, "C12": 57.4, "C13": 57.3, "C22": 169, "C23": 66.6, "C33": 170, "C44": 64.6, "C55": 30.0, "C66": 29.4}, "density_g_per_cm3": 5.29, "hydrostatic_bulk_modulus_GPa": 92.5, "bulk_modulus_bounds_GPa": [92.5, 93.6], "shear_modulus_bounds_GPa": [40.6, 44.7], "universal_anisotropy_index": 0.52, "bulk_over_shear_modulus": 2.18, "young_moduli_along_x_y_z_GPa": [113, 133, 133], "linear_compressibilities_along_x_y_z_per_TPa": [4.52, 3.15, 3.13], "longitudinal_sound_speed_km_per_s": 5.32, "transverse_sound_speed_km_per_s": 2.84, "mean_sound_speed_km_per_s": 3.17, "debye_temperature_K": 350, "minimum_lattice_thermal_conductivity_W_per_m_K": 0.84}, "structure": {"cell": {"a": 13.27, "b": 5.95, "c": 5.945}, "sites": [["La", "8d", 0.1612, 0, 0], ["O", "8e", 0.25, 0.2442, 0.25], ["S", "8f", 0, 0.1247, 0.625]], "relaxed_in": "r²SCAN", "starting_structure": "a calculated one from the Materials Project"}, "ground_state": {"method": "r²SCAN", "program": "dft", "energy_above_hull_meV_per_atom": 0, "magnetic_order": "none"}, "notes_on_the_results": {"notes": ["The remaining notes are on the crystal's structure and ground state.", "The crystal's relaxation began in space group Pbcm with 24 atoms in the primitive cell, and ended within 0.03 Å of the higher symmetry of space group Cmce."]}, "run_times": {"this_property": ["r²SCAN relaxation in a fixed cell for the elastic constants, 6 runs (12 atoms, 96 k-points): from 8 s (4 steps) to 15 s (5 steps) on 16 vCPUs (AMD EPYC), summing to 82 s."]}}